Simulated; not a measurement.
{"series": "on bare Ge(100), with buckled dimers (p(2×2)): a precursor of Si dissociates at its bond to Cl", "what_changes": "the rest of the precursor", "about": "These values are gathered from the members' own records, and the series may have further members that aren't given here. A pair of members is compared in the methods that have both. The methods disagree on it if two put it in opposite orders, each by more than any stated margin, and it's otherwise too close to tell if one is within that margin. Signs are counted likewise. A percentage is null where the mean size is within the margin. Agreement between methods doesn't show that they're right.", "quantities": [{"quantity": "the barrier from the lowest earlier minimum on the surface to the saddle, in eV", "methods_and_checks": ["Plane-wave PAW DFT on slabs in the DFT code, with no zero-point terms. A learned potential proposed the structures, r²SCAN+rVV10 converged them, and any other method is a single point on those. This sort of step missed our check against measurements. Against 2 measured activation energies of water's and methanol's sticking on Si(001), with zero-point terms added, r²SCAN+rVV10 was off by 0.45 eV on average (123% of their mean size), and too low in each. On the same structures the error was 0.27 eV (74%) in HSE06-D3(BJ), 0.33 eV (92%) in rev-vdW-DF2, 0.15 eV (40%) in RPBE. An apparent activation energy of sticking is only a rough measure of the saddle's energy from the gas. No precursor was checked. RPBE has no dispersion term, so can put a state that dispersion binds, as it does a large adsorbed molecule, far too high. The methods' agreement is therefore also counted without it."], "members": [{"member": "SiCl₄", "r²SCAN+rVV10": 0.43, "HSE06-D3(BJ)": 0.44, "rev-vdW-DF2": 0.41, "RPBE": 0.61}, {"member": "SiH₂Cl₂", "note": "Its own record lists a doubt.", "r²SCAN+rVV10": 0.24, "HSE06-D3(BJ)": 0.24, "rev-vdW-DF2": 0.3, "RPBE": 0.39}], "agreement": {"margin": 0.03, "all methods but RPBE": {"on_each_member's_sign": {"agree": 2, "disagree": 0}, "on_each_pair's_order": {"agree": 1, "disagree": 0}}, "all methods": {"on_each_member's_sign": {"agree": 2, "disagree": 0}, "on_each_pair's_order": {"agree": 1, "disagree": 0}}, "HSE06-D3(BJ) against r²SCAN+rVV10": {"on_each_member's_sign": {"agree": 2, "disagree": 0}, "on_each_pair's_order": {"agree": 1, "disagree": 0}, "mean_difference": 0.005, "mean_absolute_difference_as_percent_of_the_mean_size": 1.5, "mean_absolute_difference_in_changes_between_members_as_percent_of_their_mean_size": 5.3}, "rev-vdW-DF2 against r²SCAN+rVV10": {"on_each_member's_sign": {"agree": 2, "disagree": 0}, "on_each_pair's_order": {"agree": 1, "disagree": 0}, "mean_difference": 0.02, "mean_absolute_difference_as_percent_of_the_mean_size": 11.9, "mean_absolute_difference_in_changes_between_members_as_percent_of_their_mean_size": 42.1}, "RPBE against r²SCAN+rVV10": {"on_each_member's_sign": {"agree": 2, "disagree": 0}, "on_each_pair's_order": {"agree": 1, "disagree": 0}, "mean_difference": 0.165, "mean_absolute_difference_as_percent_of_the_mean_size": 49.3, "mean_absolute_difference_in_changes_between_members_as_percent_of_their_mean_size": 15.8}}}, {"quantity": "the largest rise on the whole way from the reactants to the products, any desorption included, in eV", "methods_and_checks": ["Plane-wave PAW DFT on slabs in the DFT code, with no zero-point terms. A learned potential proposed the structures, r²SCAN+rVV10 converged them, and any other method is a single point on those. This sort of step missed our check against measurements. Against 2 measured activation energies of water's and methanol's sticking on Si(001), with zero-point terms added, r²SCAN+rVV10 was off by 0.45 eV on average (123% of their mean size), and too low in each. On the same structures the error was 0.27 eV (74%) in HSE06-D3(BJ), 0.33 eV (92%) in rev-vdW-DF2, 0.15 eV (40%) in RPBE. An apparent activation energy of sticking is only a rough measure of the saddle's energy from the gas. No precursor was checked. RPBE has no dispersion term, so can put a state that dispersion binds, as it does a large adsorbed molecule, far too high. The methods' agreement is therefore also counted without it."], "members": [{"member": "SiCl₄", "r²SCAN+rVV10": 0.43, "HSE06-D3(BJ)": 0.44, "rev-vdW-DF2": 0.41, "RPBE": 0.93}, {"member": "SiH₂Cl₂", "note": "Its own record lists a doubt.", "r²SCAN+rVV10": 0.24, "HSE06-D3(BJ)": 0.24, "rev-vdW-DF2": 0.3, "RPBE": 0.57}], "agreement": {"margin": 0.03, "all methods but RPBE": {"on_each_member's_sign": {"agree": 2, "disagree": 0}, "on_each_pair's_order": {"agree": 1, "disagree": 0}}, "all methods": {"on_each_member's_sign": {"agree": 2, "disagree": 0}, "on_each_pair's_order": {"agree": 1, "disagree": 0}}, "HSE06-D3(BJ) against r²SCAN+rVV10": {"on_each_member's_sign": {"agree": 2, "disagree": 0}, "on_each_pair's_order": {"agree": 1, "disagree": 0}, "mean_difference": 0.005, "mean_absolute_difference_as_percent_of_the_mean_size": 1.5, "mean_absolute_difference_in_changes_between_members_as_percent_of_their_mean_size": 5.3}, "rev-vdW-DF2 against r²SCAN+rVV10": {"on_each_member's_sign": {"agree": 2, "disagree": 0}, "on_each_pair's_order": {"agree": 1, "disagree": 0}, "mean_difference": 0.02, "mean_absolute_difference_as_percent_of_the_mean_size": 11.9, "mean_absolute_difference_in_changes_between_members_as_percent_of_their_mean_size": 42.1}, "RPBE against r²SCAN+rVV10": {"on_each_member's_sign": {"agree": 2, "disagree": 0}, "on_each_pair's_order": {"agree": 1, "disagree": 0}, "mean_difference": 0.415, "mean_absolute_difference_as_percent_of_the_mean_size": 123.9, "mean_absolute_difference_in_changes_between_members_as_percent_of_their_mean_size": 89.5}}}, {"quantity": "the saddle's energy from the gas, in eV", "methods_and_checks": ["Plane-wave PAW DFT on slabs in the DFT code, with no zero-point terms. A learned potential proposed the structures, r²SCAN+rVV10 converged them, and any other method is a single point on those. This sort of step missed our check against measurements. Against 2 measured activation energies of water's and methanol's sticking on Si(001), with zero-point terms added, r²SCAN+rVV10 was off by 0.45 eV on average (123% of their mean size), and too low in each. On the same structures the error was 0.27 eV (74%) in HSE06-D3(BJ), 0.33 eV (92%) in rev-vdW-DF2, 0.15 eV (40%) in RPBE. An apparent activation energy of sticking is only a rough measure of the saddle's energy from the gas. No precursor was checked. RPBE has no dispersion term, so can put a state that dispersion binds, as it does a large adsorbed molecule, far too high. The methods' agreement is therefore also counted without it."], "members": [{"member": "SiCl₄", "r²SCAN+rVV10": 0.0, "HSE06-D3(BJ)": -0.2, "rev-vdW-DF2": 0.02, "RPBE": 0.93}, {"member": "SiH₂Cl₂", "note": "Its own record lists a doubt.", "r²SCAN+rVV10": -0.21, "HSE06-D3(BJ)": -0.35, "rev-vdW-DF2": -0.09, "RPBE": 0.57}], "agreement": {"margin": 0.03, "all methods but RPBE": {"on_each_member's_sign": {"agree": 1, "disagree": 0, "too_close_to_tell": 1}, "on_each_pair's_order": {"agree": 1, "disagree": 0}}, "all methods": {"on_each_member's_sign": {"agree": 0, "disagree": 2}, "on_each_pair's_order": {"agree": 1, "disagree": 0}}, "HSE06-D3(BJ) against r²SCAN+rVV10": {"on_each_member's_sign": {"agree": 1, "disagree": 0, "too_close_to_tell": 1}, "on_each_pair's_order": {"agree": 1, "disagree": 0}, "mean_difference": -0.17, "mean_absolute_difference_as_percent_of_the_mean_size": 161.9, "mean_absolute_difference_in_changes_between_members_as_percent_of_their_mean_size": 28.6}, "rev-vdW-DF2 against r²SCAN+rVV10": {"on_each_member's_sign": {"agree": 1, "disagree": 0, "too_close_to_tell": 1}, "on_each_pair's_order": {"agree": 1, "disagree": 0}, "mean_difference": 0.07, "mean_absolute_difference_as_percent_of_the_mean_size": 66.7, "mean_absolute_difference_in_changes_between_members_as_percent_of_their_mean_size": 47.6}, "RPBE against r²SCAN+rVV10": {"on_each_member's_sign": {"agree": 0, "disagree": 1, "too_close_to_tell": 1}, "on_each_pair's_order": {"agree": 1, "disagree": 0}, "mean_difference": 0.855, "mean_absolute_difference_as_percent_of_the_mean_size": 814.3, "mean_absolute_difference_in_changes_between_members_as_percent_of_their_mean_size": 71.4}}}, {"quantity": "the adsorption energy, in eV"}, {"quantity": "the reaction energy, in eV", "methods_and_checks": ["Plane-wave PAW DFT on slabs in the DFT code, with no zero-point terms. A learned potential proposed the structures, r²SCAN+rVV10 converged them, and any other method is a single point on those. This sort of step missed our check against measurements. Against 2 measured activation energies of water's and methanol's sticking on Si(001), with zero-point terms added, r²SCAN+rVV10 was off by 0.45 eV on average (123% of their mean size), and too low in each. On the same structures the error was 0.27 eV (74%) in HSE06-D3(BJ), 0.33 eV (92%) in rev-vdW-DF2, 0.15 eV (40%) in RPBE. An apparent activation energy of sticking is only a rough measure of the saddle's energy from the gas. No precursor was checked. RPBE has no dispersion term, so can put a state that dispersion binds, as it does a large adsorbed molecule, far too high. The methods' agreement is therefore also counted without it."], "members": [{"member": "SiCl₄", "r²SCAN+rVV10": -1.75, "HSE06-D3(BJ)": -2.0, "rev-vdW-DF2": -1.49, "RPBE": -0.74}, {"member": "SiH₂Cl₂", "note": "Its own record lists a doubt.", "r²SCAN+rVV10": -1.56, "HSE06-D3(BJ)": -1.72, "rev-vdW-DF2": -1.27, "RPBE": -0.66}], "agreement": {"margin": 0.03, "all methods but RPBE": {"on_each_member's_sign": {"agree": 2, "disagree": 0}, "on_each_pair's_order": {"agree": 1, "disagree": 0}}, "all methods": {"on_each_member's_sign": {"agree": 2, "disagree": 0}, "on_each_pair's_order": {"agree": 1, "disagree": 0}}, "HSE06-D3(BJ) against r²SCAN+rVV10": {"on_each_member's_sign": {"agree": 2, "disagree": 0}, "on_each_pair's_order": {"agree": 1, "disagree": 0}, "mean_difference": -0.205, "mean_absolute_difference_as_percent_of_the_mean_size": 12.4, "mean_absolute_difference_in_changes_between_members_as_percent_of_their_mean_size": 47.4}, "rev-vdW-DF2 against r²SCAN+rVV10": {"on_each_member's_sign": {"agree": 2, "disagree": 0}, "on_each_pair's_order": {"agree": 1, "disagree": 0}, "mean_difference": 0.275, "mean_absolute_difference_as_percent_of_the_mean_size": 16.6, "mean_absolute_difference_in_changes_between_members_as_percent_of_their_mean_size": 15.8}, "RPBE against r²SCAN+rVV10": {"on_each_member's_sign": {"agree": 2, "disagree": 0}, "on_each_pair's_order": {"agree": 1, "disagree": 0}, "mean_difference": 0.955, "mean_absolute_difference_as_percent_of_the_mean_size": 57.7, "mean_absolute_difference_in_changes_between_members_as_percent_of_their_mean_size": 57.9}}}]}